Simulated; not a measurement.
{"formula": "Ca2AgBiS4", "space_group": "Fmm2", "property": "lattice thermal conductivity", "of": {"temperature_K": 300}, "method": {"name": "harmonic phonons by finite displacements in r²SCAN", "program": "Our DFT code for the forces and phonopy 4.13 for the interpolation, with our own scripts for the force constants and sums", "known_error": "In our tests of r²SCAN, 11 of 136 crystals with a measured structure had an imaginary mode, and in 7 crystals whose lowest mode was at 20i to 73i cm⁻¹, VASP's lay within 9 cm⁻¹ of it."}, "notes": ["Wavevectors q are in the reciprocal axes of the conventional cell.", "The vibrations are calculated without spin–orbit coupling, which can shift them with such heavy atoms.", "The remaining notes are on the crystal's structure and ground state.", "The ground state's two gaps alone don't show whether spin–orbit coupling has inverted the bands.", "r²SCAN puts Cu's and Ag's filled d levels too high, so such a compound's gap is typically 0.6 to 1.1 eV too narrow, and can close.", "With spin–orbit coupling a gap in r²SCAN is usually too narrow, unless the bands are inverted, so it needn't be nearer the real one than the gap without."], "caution": "Some of these results are doubtful; see the notes after them.", "structure": {"cell": {"a": 8.003, "b": 11.466, "c": 8.03}, "sites": [["Ag", "4a", 0, 0, 0], ["Ca", "8b", 0.25, 0.25, 0.2178], ["Bi", "4a", 0, 0, 0.4846], ["S", "8c", 0, 0.2459, 0.4687], ["S", "8d", 0.2394, 0, 0.7117]], "relaxed_in": "r²SCAN", "starting_structure": "a calculated one from the Alexandria database"}, "values": {"conductivity_W_per_m_K": null}, "ground_state": {"method": "r²SCAN", "program": "our DFT code", "energy_above_hull_meV_per_atom": 13, "magnetic_order": "none"}, "notes_on_the_results": {"notes": ["No conductivity was calculated, since the Boltzmann equation needs every phonon to be real.", "There are imaginary modes at 2 of the 5 wavevectors that were calculated. The lowest calculated mode is 47i cm⁻¹ at the zone-boundary point q = (0, 0, 1). It has 60% of its kinetic energy on S and 36% on Ag. S moves furthest. So the crystal would distort at 0 K, unless zero-point motion prevents it. Heat can make such a structure stable, which harmonic phonons can't show."]}, "run_times": {"this_property": ["Our DFT code, r²SCAN single point (8 atoms, 288 k-points): 33 s on 4 vCPUs (AMD EPYC).", "Our DFT code, r²SCAN single point, 62 runs: from 12 s (8 atoms, 288 k-points) to 29 s (16 atoms, 144 k-points) on 16 vCPUs (AMD EPYC), summing to 23 min.", "Our DFT code, r²SCAN DFPT permittivity and Born charges with their ground state (8 atoms, 128 k-points, 9×9×9 k-mesh for the density and further k-points of its own for the field's response): 1.8 min on 16 vCPUs (AMD EPYC).", "phonopy, phonon spectrum and thermal properties from given force constants (8 atoms): 3 s on 4 vCPUs (AMD EPYC).", "phonopy, phonon density of states from given force constants (8 atoms): 2 s on 4 vCPUs (AMD EPYC).", "Together these used 6.6 vCPU-hours."]}}